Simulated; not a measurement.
{"formula": "CaCo12B6", "space_group": "R-3m", "property": "relaxed structure and formation energy", "method": {"name": "r²SCAN", "program": "dft", "known_error": "On magnetic metals in our tests, it missed measured formation enthalpies by 0.08 eV per atom and volumes by 2% on average. Its competing phases and elements may have used any of our builds. Put on one zero, their energies agreed within 0.13 meV per atom in nine of ten, but about one magnetic run in fifty ended in another state."}, "notes": ["A learned potential took the relaxation's first steps, and DFT finished it. No distortion of lower symmetry was looked for, except any that an order of spins or orbitals brings, so the crystal may be unstable against one.", "The hull is built from a list of measured and predicted phases of these elements, in the same method. Most of those were relaxed by a learned potential and then loosely by DFT, which in a few left the potential's cell as it was.", "In our tests the cohesive energies of 22 transition metals missed by 0.4 eV per atom on average, and a compound carries its elements' errors in proportion.", "The states at the Fermi level are averaged over about 0.1 eV.", "A label such as Co1 counts that element's sites, in the structure's order.", "The formation energy is relative to fcc Ca, ferromagnetic fcc Co (lower in r²SCAN than its usual form) and α-rhombohedral B.", "Our list of phases has no other structure of this formula, so none was compared.", "r²SCAN puts the magnetic metals Cr, Fe and Co too low in energy beside many of their compounds, so one that has been made can seem unstable, most of all where that element is among its competing phases. In our tests, the formation energies of CoSb, Co₂P, Zr₂Co, HfCo₂, FeGe, FeSi and Cr₃Si lay about 0.1 to 0.2 eV per atom above measured ones, but those of Pt's alloys with Cr or Fe (CrPt₃, FePt, FePt₃ and Fe₃Pt) lay about as far below.", "r²SCAN can give a metal moments that are too large, or that the real one lacks, and can choose the wrong order."], "caution": "Some of these results are doubtful; see the notes after them.", "structure": {"cell": {"a": 9.36, "c": 7.39}, "sites": [["Ca", "3a", 0, 0, 0], ["Co", "18g", 0.3679, 0, 0.5], ["Co", "18h", 0.0914, 0.9086, 0.3694], ["B", "18h", 0.1487, 0.8513, 0.6202]], "relaxed_in": "r²SCAN", "before_relaxation": {"source": "a calculated one from the Open Quantum Materials Database", "space_group": "R-3m", "cell": {"a": 9.401, "c": 7.425}, "sites": [["Ca", "3a", 0, 0, 0], ["Co", "18g", 0.3676, 0, 0.5], ["Co", "18h", 0.0904, 0.9096, 0.368], ["B", "18h", 0.1479, 0.8521, 0.6197]]}}, "values": {"formation_energy_eV_per_atom": -0.19, "energy_above_hull_meV_per_atom": 33, "cohesive_energy_eV_per_atom": 5.24, "band_gap_eV": 0.0, "states_at_fermi_level_per_eV_per_atom": 0.55, "unenhanced_sommerfeld_coefficient_mJ_per_K2_per_mol_of_atoms": 1.29, "density_g_per_cm3": 7.22, "volume_Å3_per_atom": 9.84, "magnetic_order": "ferromagnetic", "kind_of_order_is_decided_in_this_method": false, "net_moment_μB_per_formula_unit": 10.37, "dimensions_of_bonding": 3, "is_polar": false, "nearest_neighbours_Å": {"Co–B": 2.02, "Ca–B": 3.01}, "neighbours": {"Ca": "6 B at 3.01 Å and 18 Co (6 at 3.11 and 12 at 3.22 Å)", "Co1": "4 B at 2.02 Å, 7 Co (3 at 2.47, 2 at 2.48 and 2 at 2.53 Å) and 2 Ca at 3.22 Å", "Co2": "3 B (1 at 2.07 and 2 at 2.11 Å), 9 Co at 2.43 to 2.57 Å and 1 Ca at 3.11 Å [1 more B at 2.83 Å]", "B": "7 Co (4 at 2.02, 1 at 2.07 and 2 at 2.11 Å) and 1 Ca at 3.01 Å [BCo₇Ca square antiprism]"}, "lowest_mixture_of_other_formulas": [{"formula": "CaCo4B4", "space_group": "P4_2/n", "share_of_atoms": 0.474, "formation_energy_eV_per_atom": -0.343, "structure_is_from": "OQMD"}, {"formula": "Co", "share_of_atoms": 0.316}, {"formula": "CoB", "space_group": "Pnma", "share_of_atoms": 0.21, "formation_energy_eV_per_atom": -0.287, "structure_is_from": "the Materials Project"}], "energy_above_that_mixture_meV_per_atom": 33}, "notes_on_the_results": {"notes": ["The relaxed crystal is itself among the listed phases, one built by analogy with a form of CaNi₁₂B₆.", "The magnetic order is undecided, since the lowest states are too close to rank with confidence."]}, "run_times": {"relaxation_and_ground_state": ["The learned potential PET-OMat, first guess at the structure, which DFT may not use (19 atoms): 8 s on 4 vCPUs (AMD EPYC).", "r²SCAN single point, 3 runs (19 atoms): from 13 s (176 k-points, light settings) to 22 s (176 k-points, spin-polarised, light settings) on 4 vCPUs (AMD EPYC), summing to 53 s.", "r²SCAN single point, 15 runs (spin-polarised): from 7 s (19 atoms, 6×6×6 k-mesh, light settings) to 8.0 min (76 atoms, 256 k-points) on 16 vCPUs (AMD EPYC), summing to 17 min.", "r²SCAN relaxation, 4 runs (spin-polarised): from 22 s (19 atoms, 208 k-points, 5 steps) to 2.9 min (76 atoms, 60 k-points, 6 steps) on 16 vCPUs (AMD EPYC), summing to 5.5 min.", "r²SCAN single point (19 atoms, 176 k-points, spin-polarised, light settings): 92 s on 4 vCPUs (AMD EPYC).", "r²SCAN single point with band energies (19 atoms, 1,024 k-points, bands at 164 k-points, spin-polarised): 48 s on 16 vCPUs (AMD EPYC).", "Together these used 6.3 vCPU-hours."]}}